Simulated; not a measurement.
{"formula": "V2W5Mo5", "space_group": "C2/m", "property": "relaxed structure and formation energy", "method": {"name": "r²SCAN", "program": "dft", "known_error": "On alloys and other crystals with few anions or none in our tests, it missed measured formation enthalpies by 0.05 eV per atom and volumes by 1.5% on average. Its competing phases and elements may have used any of our builds. Put on one zero, their energies agreed within 0.13 meV per atom in nine of ten, but about one magnetic run in fifty ended in another state."}, "notes": ["A learned potential took the relaxation's first steps, and DFT finished it. No distortion of lower symmetry was looked for, except any that an order of spins or orbitals brings, so the crystal may be unstable against one.", "The values with spin–orbit coupling rest on a further run, with no atom moved. All the others leave it out.", "The hull is built from a list of measured and predicted phases of these elements, in the same method. Most of those were relaxed by a learned potential and then loosely by DFT, which in a few left the potential's cell as it was.", "In our tests the cohesive energies of 22 transition metals missed by 0.4 eV per atom on average, and a compound carries its elements' errors in proportion.", "The states at the Fermi level are averaged over about 0.1 eV.", "A label such as W1 counts that element's sites, in the structure's order.", "The formation energy is relative to bcc V, bcc W and bcc Mo.", "Our list of phases has no other structure of this formula, so none was compared."], "structure": {"cell": {"a": 13.279, "b": 4.428, "c": 7.659, "beta": 125.21}, "sites": [["V", "4i", 0.1677, 0, 0.8365], ["W", "2a", 0, 0, 0], ["W", "4i", 0.083, 0, 0.4187], ["W", "4i", 0.2506, 0, 0.2487], ["Mo", "2d", 0, 0.5, 0.5], ["Mo", "4i", 0.3331, 0, 0.6682], ["Mo", "4i", 0.4139, 0, 0.0829]], "relaxed_in": "r²SCAN", "before_relaxation": {"source": "a calculated one from the Alexandria database", "space_group": "C2/m", "cell": {"a": 13.329, "b": 4.452, "c": 7.706, "beta": 125.19}, "sites": [["V", "4i", 0.1679, 0, 0.8365], ["W", "2a", 0, 0, 0], ["W", "4i", 0.0828, 0, 0.4184], ["W", "4i", 0.2506, 0, 0.2483], ["Mo", "2d", 0, 0.5, 0.5], ["Mo", "4i", 0.333, 0, 0.668], ["Mo", "4i", 0.4136, 0, 0.0827]]}}, "values": {"formation_energy_eV_per_atom": -0.068, "energy_above_hull_meV_per_atom": 12, "cohesive_energy_eV_per_atom": 6.51, "band_gap_eV": 0.0, "states_at_fermi_level_per_eV_per_atom": 0.44, "unenhanced_sommerfeld_coefficient_mJ_per_K2_per_mol_of_atoms": 1.03, "density_g_per_cm3": 13.55, "volume_Å3_per_atom": 15.33, "magnetic_order": "none", "formation_energy_with_spin_orbit_eV_per_atom": -0.06, "band_gap_with_spin_orbit_eV": 0.0, "states_at_fermi_level_with_spin_orbit_per_eV_per_atom": 0.44, "dimensions_of_bonding": 3, "is_polar": false, "nearest_neighbours_Å": {"V–Mo": 2.67, "V–W": 2.68, "Mo–Mo": 2.7, "W–Mo": 2.7, "W–W": 2.72}, "neighbours": {"V": "6 Mo (3 at 2.67 to 2.69 and 3 at 3.12 to 3.14 Å), 6 W (5 at 2.68 to 2.72 and 1 at 3.12 Å) and 2 V at 3.10 Å", "W1": "4 W at 2.72 Å, 8 Mo (4 at 2.73 and 4 at 3.13 Å) and 2 V at 3.12 Å", "W2": "7 Mo (5 at 2.70 to 2.73 and 2 at 3.15 Å), 2 V at 2.71 and 2.72 Å and 5 W (1 at 2.72 and 4 at 3.09 to 3.16 Å)", "W3": "3 V (1 at 2.68 and 2 at 2.71 Å), 7 Mo (4 at 2.71 to 2.73 and 3 at 3.08 to 3.12 Å) and 4 W (1 at 2.72, 2 at 3.13 and 1 at 3.16 Å)", "Mo1": "6 W (4 at 2.70 and 2 at 2.71 Å), 4 Mo (2 at 2.70 and 2 at 3.14 Å) and 4 V at 3.14 Å", "Mo2": "5 Mo (1 at 2.70, 1 at 2.75 and 3 at 3.14 Å), 8 W (3 at 2.71, 3 at 2.73 and 2 at 3.13 Å) and 1 V at 3.12 Å", "Mo3": "3 V (1 at 2.67 and 2 at 2.69 Å), 4 Mo (2 at 2.70, 1 at 2.75 and 1 at 3.19 Å) and 7 W (2 at 2.73 and 5 at 3.08 to 3.15 Å)"}, "lowest_mixture_of_other_formulas": [{"formula": "V2W3Mo4", "space_group": "P-3m1", "share_of_atoms": 0.569, "formation_energy_eV_per_atom": -0.103, "structure_is_by_analogy": true}, {"formula": "VW5Mo6", "space_group": "Immm", "share_of_atoms": 0.328, "formation_energy_eV_per_atom": -0.048, "structure_is_from": "Alexandria"}, {"formula": "VW7", "space_group": "P4/mmm", "share_of_atoms": 0.103, "formation_energy_eV_per_atom": -0.056, "structure_is_from": "OQMD"}], "energy_above_that_mixture_meV_per_atom": 12}, "notes_on_the_results": {"notes": ["The relaxed crystal is itself among the listed phases, one from Alexandria.", "No lower state came from starting with parallel or opposed spins."]}, "run_times": {"relaxation_and_ground_state": ["The learned potential PET-OMat, first guess at the structure, which DFT may not use (12 atoms): 11 s on 4 vCPUs (AMD EPYC).", "r²SCAN single point, 4 runs (12 atoms): from 15 s (45 k-points, spin-polarised) to 19 s (240 k-points, light settings) on 4 vCPUs (AMD EPYC), summing to 64 s.", "r²SCAN single point, 9 runs: from 11 s (12 atoms, 192 k-points, spin-polarised, light settings) to 94 s (24 atoms, 96 k-points, spin-polarised, light settings) on 16 vCPUs, summing to 4.2 min.", "r²SCAN relaxation, 2 runs (12 atoms): 13 s (240 k-points, 5 steps) and 28 s (540 k-points, 4 steps) on 16 vCPUs (AMD EPYC).", "r²SCAN single point with band energies (12 atoms, 270 k-points, bands at 296 k-points): 13 s on 16 vCPUs (AMD EPYC).", "r²SCAN single point with density of states (12 atoms, 108 k-points, 864-point k-mesh for the density of states): 12 s on 16 vCPUs (AMD EPYC).", "r²SCAN+SOC single point with density of states (12 atoms, 108 k-points, 864-point k-mesh for the density of states): 42 s on 16 vCPUs (AMD EPYC).", "Together these used 1.7 vCPU-hours."]}}